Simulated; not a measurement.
{"formula": "Sr4V2O4(Se2O5)(SeO3)4", "space_group": "Fdd2", "property": "relaxed structure and ground state", "method": {"name": "r²SCANh", "program": "dft", "in_general": "The crystal is relaxed with density functional theory in a plane-wave PAW code, using r²SCANh, a hybrid of r²SCAN with a tenth of exact exchange, with spin. DFT starts from a learned potential's guess (PET-MAD or PET-OMat) where that lies near the starting structure, and from the starting structure too where the guess goes far. A few collinear magnetic orders are tried wherever a moment survives, and the relaxation keeps the starting symmetry unless such an order lowers it. All this is at 0 K, for perfectly ordered crystals, without zero-point energy, spin–orbit coupling, a Hubbard U or long-range dispersion forces. Here r²SCAN relaxes each crystal first and searches its magnetic orders. r²SCANh then relaxes it again on a coarser k-mesh, and its energy is corrected to the usual mesh by the change that r²SCAN shows between the two. That leaves an error of about 2 meV per atom in an insulator, and up to 20 in a metal. Where both functionals give a crystal no moments and a gap of over 0.15 eV, and r²SCAN shows that the coarser mesh displaces its structure, that is corrected in the same way."}, "values": {"volume_Å3_per_atom": 14.97, "density_g_per_cm3": 4.24, "band_gap_eV": 3.88, "least_direct_gap_eV": 3.88, "magnetic_order": "none"}, "structure": {"cell": {"a": 12.123, "b": 25.329, "c": 12.87}, "sites": [["Sr", "16b", 0.1078, 0.2141, 0], ["Sr", "16b", 0.1208, 0.3769, 0.9765], ["V", "16b", 0.1073, 0.1302, 0.2552], ["Se", "16b", 0.0991, 0.0619, 0.9577], ["Se", "16b", 0.1081, 0.4493, 0.7231], ["Se", "16b", 0.1233, 0.0229, 0.507], ["O", "8a", 0, 0, 0.441], ["O", "16b", 0.0154, 0.4233, 0.5301], ["O", "16b", 0.0343, 0.4056, 0.7974], ["O", "16b", 0.0387, 0.2128, 0.5539], ["O", "16b", 0.0474, 0.0525, 0.8369], ["O", "16b", 0.0587, 0.1644, 0.1594], ["O", "16b", 0.0706, 0.0497, 0.6145], ["O", "16b", 0.0711, 0.1544, 0.3975], ["O", "16b", 0.0779, 0.216, 0.8016], ["O", "16b", 0.0814, 0.3278, 0.4606], ["O", "16b", 0.0873, 0.3705, 0.1888]], "relaxed_in": "r²SCANh", "starting_structure": "a measured one from the Crystallography Open Database", "before_relaxation": {"space_group": "Fdd2", "cell": {"a": 12.158, "b": 25.161, "c": 12.859}, "sites": [["Sr", "16b", 0.1094, 0.2143, 0], ["Sr", "16b", 0.1212, 0.3794, 0.9769], ["V", "16b", 0.1055, 0.1305, 0.2555], ["Se", "16b", 0.098, 0.061, 0.9578], ["Se", "16b", 0.1099, 0.4502, 0.7235], ["Se", "16b", 0.1206, 0.0255, 0.5062], ["O", "8a", 0, 0, 0.4412], ["O", "16b", 0.0166, 0.4251, 0.53], ["O", "16b", 0.0352, 0.4066, 0.7971], ["O", "16b", 0.0388, 0.2139, 0.5562], ["O", "16b", 0.0476, 0.0522, 0.8357], ["O", "16b", 0.0553, 0.1654, 0.1604], ["O", "16b", 0.0653, 0.0527, 0.6126], ["O", "16b", 0.0691, 0.1548, 0.3994], ["O", "16b", 0.0763, 0.2198, 0.8026], ["O", "16b", 0.0809, 0.3288, 0.4579], ["O", "16b", 0.0894, 0.3703, 0.1901]]}}, "measured": ["Measured at an unlisted temperature: a = 12.158 Å, b = 25.161 Å and c = 12.859 Å (Yeon et al., Inorganic Chemistry, 2011; COD 4327890). The relaxed volume is 0.5% larger. In the measured cell, the relaxed fractional coordinates put every atom within 0.11 Å of its measured place."], "notes_on_the_results": {"notes": ["Relaxed Sr₄V₂O₄(Se₂O₅)(SeO₃)₄: space group Fdd2, 66 atoms in the primitive cell, 14.97 Å³ per atom, 4.24 g/cm³", "Neighbours: Sr1 has 9 O at 2.48 to 3.13 Å. Sr2 has 8 O (7 at 2.53 to 2.77 and 1 at 3.15 Å) [1 more O at 3.30 Å]. V has 5 O (2 at 1.62 and 3 at 1.92 to 2.01 Å, the nearest two 110° apart). Se1, Se2 and Se3 have 3 O at 1.66 to 1.81 Å [SeO₃ trigonal pyramid]. O1 has 2 Se at 1.81 Å (124° apart). O2 has 1 Se at 1.71 Å and 1 V at 1.92 Å (Se–O–V 133°). O3 and O8 have 1 Se at 1.71 to 1.73 Å, 1 V at 1.98 to 2.01 Å (Se–O–V 126 to 128°) and 1 Sr at 2.63 to 2.66 Å. O4 has 1 Se at 1.66 Å and 2 Sr at 2.66 and 3.15 Å. O5 and O11 have 1 Se at 1.69 Å and 3 Sr at 2.56 to 2.77 Å. O6 and O10 have 1 V at 1.62 Å and 1 Sr at 2.48 to 2.58 Å. O7 has 1 Se at 1.67 Å and 3 Sr (1 at 2.53, 1 at 2.92 and 1 at 3.13 Å). O9 has 1 Se at 1.66 Å and 2 Sr at 2.53 and 2.58 Å. The shortest Sr–Se distance is 3.42 Å, Sr–V 3.86 Å and Sr–Sr 3.90 Å.", "DFT ends in this structure both from the starting structure and from a learned potential's guess. Those two relaxations were in r²SCAN, from whose result r²SCANh went on.", "Formation energy: −1.917 eV per atom, from fcc Sr (space group Fm-3m, ferromagnetic in the lowest state that our search found in r²SCANh, unlike the real metal; the moments lower it by about 15 meV per atom), bcc V (space group Im-3m), trigonal Se (space group P3_121) and O₂ molecules.", "Magnetism: no moments.", "r²SCAN had relaxed the crystal to 15.04 Å³ per atom.", "Band gap (r²SCANh): 3.88 eV, direct, at Γ. On this structure r²SCAN's gap is 3.05 eV, and direct."]}, "run_times": {"this_calculation": ["The learned potential PET-OMat, first guess at the structure, which DFT may not use (66 atoms): 19 s on 4 vCPUs (AMD EPYC).", "r²SCAN single point, 4 runs (66 atoms): from 36 s (45 k-points) to 54 s (9 k-points, spin-polarised) on 16 vCPUs, summing to 3.1 min.", "r²SCAN single point (66 atoms, 9 k-points): 39 s on 4 vCPUs (AMD EPYC).", "r²SCAN relaxation, 2 runs (66 atoms, 9 k-points, 8 steps): 51 to 55 s each on 16 vCPUs (Intel Xeon).", "r²SCANh relaxation (66 atoms, 9 k-points, 8 steps): 3.9 min on 32 vCPUs (Intel Xeon).", "r²SCAN single point with band energies, 2 runs (66 atoms, 9 k-points): 60 s (bands at 33 k-points) and 75 s (bands at 42 k-points) on 16 vCPUs (AMD EPYC).", "r²SCANh single point with band energies (66 atoms, 9 k-points, bands at 2 k-points): 78 s on 32 vCPUs (AMD EPYC).", "Together these used 4.8 vCPU-hours."]}}